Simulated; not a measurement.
{"material": "La₀.₅Bi₀.₅ScO₃/SrZr₀.₂₅Sn₀.₇₅O₃ on BaSnO₃(001)", "family": "junctions of perovskite oxides", "design": {"substrate": "BaSnO3", "face": "001", "first": "La0.5Bi0.5ScO3", "second": "SrZr0.25Sn0.75O3"}, "junction": "La₀.₅Bi₀.₅ScO₃/SrZr₀.₂₅Sn₀.₇₅O₃ on BaSnO₃(001)", "structure": "perovskite", "substrate": "BaSnO₃", "face": "(001)", "method": {"program": "dft", "version": "0.2.0 for most permittivities and relaxations of superlattices", "settings": "PAW at 520 eV. Each layer is relaxed in r²SCAN as a strained bulk crystal. Its band edges are those of a dielectric-dependent hybrid, which is PBE0 with its share of exact exchange set once to the inverse of the layer's electronic permittivity in r²SCAN. r²SCAN adds the shifts from a finer k-mesh and from spin–orbit coupling. The potentials at the atoms of an r²SCAN superlattice line up the two layers, whose middles are held while the interfaces relax, and the barriers are the mean of its two interfaces'."}, "check_against_measurements": {"summary": "The barrier for holes was compared with five measured junctions (Schafranek et al., 2011; Treske et al., 2015; Baniecki et al., 2017; Kim et al., 2019; Hoffmann et al., 2026), which are too few for a verdict. Two of the five are photoemission values that their authors think 0.3 and 0.4 eV too small, and two more junctions were left out since laboratories disagree. Its mean error was 0.58 eV in a value, more than the measured values' mean size of 0.34 eV, and 0.43 eV in a change between two junctions, which beats predicting no change (0.73 eV) only through one of the five. Two barriers calculated as 1.1 eV were measured as 0.16 and 0.30 eV, and one calculated as −0.54 eV as 0.15 eV. HSE06, which hadn't been chosen beforehand, did better on the same five, with 0.37 eV in a value and 0.16 eV in a change. The barrier for electrons did worse than predicting no change, with a mean error of 1.2 eV on six junctions, whose values were derived from valence offsets and gaps, or from tunnelling fits that their authors call underestimates (Kim et al., 2017 and 2019; Cho et al., 2021). Alloys and the gaps are unchecked.", "properties": {"barrier for holes": {"bar": "missed, with too few cases, an error in a change of 0.43 eV, against a bar of 0.35 and 0.73 for predicting no change, and an error in a value of 0.58 eV, against a bar of 0.17", "least_change_taken_as_resolved": "0.75 eV"}}, "failed": {"barrier for electrons": "an error in a change of 0.83 eV, against a bar of 0.13 and 0.27 for predicting no change"}}, "warnings": "An alloy is one small ordered cell, the interfaces are undoped, and the atoms don't vibrate. Whether a layer could be grown, or would relax its strain, separate or take another structure, is untested. Each bulk layer keeps a centre of inversion, so a ferroelectric is calculated unpolarised. The superlattice's free planes can polarise. In five junctions with a titanate, barring their moves in the plane changed the r²SCAN line-up by up to 0.05 eV. Relaxed in the DFT code's r²SCAN, eleven alloys' lattice constants lay from 0.1% below to 0.8% above the interpolated ones, so an alloy's strains can be out by that much. Two B cations in equal amounts are in rock-salt order, whose gap may be far from a random alloy's. The layers share an AO plane at one interface and a BO₂ plane at the other, and the barriers are the mean of the two. Those planes leave no charge even where the cations' valences differ, so any electron gas is left out.", "definitions": "The barrier for electrons is the second layer's conduction edge less the first's, and that for holes is the first's valence edge less the second's. Of the four methods, the last is the result, and the only one that the check against measurements speaks of. The substrate only sets the lattice in the plane. Strain is positive under tension, against a lattice that in an alloy is interpolated linearly between calculated ones.", "barriers_from_the_first_layer_into_the_second_eV": {"r²SCAN": {"electrons": -0.604, "holes": 0.528}, "HSE06": {"electrons": -0.719, "holes": 0.844}, "dielectric-dependent hybrid": {"electrons": -0.55, "holes": 1.15}, "that hybrid with spin–orbit coupling": {"electrons": 0.071, "holes": 1.146}}, "calculated_alignment": "between straddling and staggered, as one barrier is under 0.1 eV", "layers": [{"material": "La₀.₅Bi₀.₅ScO₃", "is_an_ordered_model_of_an_alloy": true, "strains_along_the_cell_vectors_in_the_plane_percent": [2.22, 2.22], "principal_strains_in_the_plane_percent": [2.22, 2.22], "strain_along_the_growth_percent": -1.57, "mean_bonds_A": {"Sc–O": 2.136}, "mean_B_O_B_angles_degrees": {"in the plane": 146.5, "across the plane": 143.7}, "electronic_permittivity_r2scan": 5.32, "share_of_exact_exchange": 0.188, "orbitals_of_the_edges_r2scan": {"valence": {"O 2p": 0.817, "La 5d": 0.007, "La 4f": 0.009, "Bi 6s": 0.144, "Bi 6p": 0.015}, "conduction": {"O 2s": 0.051, "O 2p": 0.166, "Sc 3d": 0.214, "La 5d": 0.019, "La 4f": 0.03, "Bi 6p": 0.507}}, "gap_eV": {"r²SCAN": 3.474, "HSE06": 4.218, "dielectric-dependent hybrid": 4.471, "that hybrid with spin–orbit coupling": 3.858}, "structure_before_relaxing_A": {"symbols": ["O", "O", "O", "O", "O", "O", "O", "O", "O", "O", "O", "O", "Sc", "Sc", "Sc", "Sc", "La", "Bi", "La", "Bi"], "cell": [[5.842, 0.0, 0.0], [0.0, 5.842, 0.0], [0.0, 0.0, 7.97612]], "positions": [[1.31445, 1.60655, -0.199409], [4.23545, 1.31445, 0.199409], [1.60655, 4.52755, -0.199409], [4.52755, 4.23545, 0.199409], [0.292092, 0.0, 1.99403], [2.628908, 2.921, 1.99403], [1.31445, 1.60655, 4.187468], [4.23545, 1.31445, 3.788651], [1.60655, 4.52755, 4.187468], [4.52755, 4.23545, 3.788651], [-0.292092, 0.0, 5.98209], [3.213092, 2.921, 5.98209], [0.0, 0.0, 0.0], [2.921, 2.921, 0.0], [0.0, 0.0, 3.98806], [2.921, 2.921, 3.98806], [2.921, 0.0, 1.99403], [0.0, 2.921, 1.99403], [2.921, 0.0, 5.98209], [0.0, 2.921, 5.98209]]}, "structure_after_relaxing_A": {"symbols": ["O", "O", "O", "O", "O", "O", "O", "O", "O", "O", "O", "O", "Sc", "Sc", "Sc", "Sc", "La", "Bi", "La", "Bi"], "cell": [[5.842, 0.0, 0.0], [0.0, 5.842, 0.0], [0.0, 0.0, 7.955]], "positions": [[1.157662, 1.772072, 7.46725], [4.036855, 1.130941, 0.349092], [1.805145, 4.711059, 7.605908], [4.684338, 4.069928, 0.487751], [0.576789, 0.204099, 1.98875], [2.251685, 3.100073, 1.98875], [1.157662, 1.772072, 4.465251], [4.036855, 1.130941, 3.628408], [1.805145, 4.711059, 4.326592], [4.684338, 4.069928, 3.48975], [5.265211, -0.204099, 5.96625], [3.590315, 2.741927, 5.96625], [0.0, 0.0, 0.0], [2.921, 2.921, 0.0], [0.0, 0.0, 3.9775], [2.921, 2.921, 3.9775], [2.927516, -0.245075, 1.98875], [-0.065395, 2.747959, 1.98875], [2.914484, 0.245075, 5.96625], [0.065395, 3.094041, 5.96625]]}}, {"material": "SrZr₀.₂₅Sn₀.₇₅O₃", "is_an_ordered_model_of_an_alloy": true, "strains_along_the_cell_vectors_in_the_plane_percent": [1.69, 1.69], "principal_strains_in_the_plane_percent": [1.69, 1.69], "strain_along_the_growth_percent": -1.18, "mean_bonds_A": {"Zr–O": 2.097, "Sn–O": 2.077}, "mean_B_O_B_angles_degrees": {"in the plane": 160.1, "across the plane": 156.1}, "electronic_permittivity_r2scan": 4.02, "share_of_exact_exchange": 0.249, "orbitals_of_the_edges_r2scan": {"valence": {"O 2p": 0.992}, "conduction": {"O 2s": 0.222, "O 2p": 0.214, "Zr 5s": 0.028, "Zr 4d": 0.007, "Sn 5s": 0.403, "Sr 4s": 0.008, "Sr 5s": 0.113}}, "gap_eV": {"r²SCAN": 3.398, "HSE06": 4.343, "dielectric-dependent hybrid": 5.07, "that hybrid with spin–orbit coupling": 5.075}, "structure_before_relaxing_A": {"symbols": ["O", "O", "O", "O", "O", "O", "O", "O", "O", "O", "O", "O", "Zr", "Sn", "Sn", "Sn", "Sr", "Sr", "Sr", "Sr"], "cell": [[5.842, 0.0, 0.0], [0.0, 5.842, 0.0], [0.0, 0.0, 8.043785]], "positions": [[1.31445, 1.60655, -0.201086], [4.23545, 1.31445, 0.201086], [1.60655, 4.52755, -0.201086], [4.52755, 4.23545, 0.201086], [0.292112, 0.0, 2.010946], [2.628888, 2.921, 2.010946], [1.31445, 1.60655, 4.222979], [4.23545, 1.31445, 3.820806], [1.60655, 4.52755, 4.222979], [4.52755, 4.23545, 3.820806], [-0.292112, 0.0, 6.032839], [3.213112, 2.921, 6.032839], [0.0, 0.0, 0.0], [2.921, 2.921, 0.0], [0.0, 0.0, 4.021893], [2.921, 2.921, 4.021893], [2.921, 0.0, 2.010946], [0.0, 2.921, 2.010946], [2.921, 0.0, 6.032839], [0.0, 2.921, 6.032839]]}, "structure_after_relaxing_A": {"symbols": ["O", "O", "O", "O", "O", "O", "O", "O", "O", "O", "O", "O", "Zr", "Sn", "Sn", "Sn", "Sr", "Sr", "Sr", "Sr"], "cell": [[5.842, 0.0, 0.0], [0.0, 5.842, 0.0], [-0.003031, 0.019762, 8.029278]], "positions": [[1.321496, 1.636582, 7.749904], [4.221784, 1.321613, 0.284565], [1.617185, 4.540149, 7.744712], [4.517473, 4.22518, 0.279374], [0.396469, 0.076961, 2.031646], [2.486698, 3.024039, 2.015801], [1.310602, 1.62162, 4.316813], [4.226213, 1.322159, 3.7037], [1.612757, 4.539603, 4.325578], [4.528368, 4.240142, 3.712464], [5.4425, -0.057199, 5.997632], [3.352271, 2.837723, 6.013477], [0.0, 0.0, -0.0], [2.921, 2.921, -0.0], [-0.001515, 0.009881, 4.014639], [2.919485, 2.930881, 4.014639], [2.944818, -0.144044, 2.02272], [-0.040171, 2.789427, 2.025522], [2.894151, 0.163806, 6.006558], [0.03714, 3.072336, 6.003756]]}}], "superlattice": {"thicknesses_A": {"La₀.₅Bi₀.₅ScO₃": 21.9, "SrZr₀.₂₅Sn₀.₇₅O₃": 26.1}, "atoms_held": [1, 3, 6, 8, 11, 14, 17, 20, 23, 26, 29, 31, 34, 36, 39, 42, 45, 48, 51, 53, 56, 59, 63, 66, 70, 73, 76, 79, 82, 85, 89, 92, 95, 98, 102, 105, 108, 111, 115, 118], "structure_before_relaxing_A": {"symbols": ["O", "O", "O", "O", "O", "O", "O", "O", "O", "O", "O", "O", "O", "O", "O", "O", "O", "O", "O", "O", "O", "O", "O", "O", "O", "O", "O", "O", "O", "O", "O", "O", "O", "Sc", "Sc", "Sc", "Sc", "Sc", "Sc", "Sc", "Sc", "Sc", "Sc", "Sc", "La", "La", "La", "Bi", "Bi", "Bi", "La", "La", "Bi", "Bi", "Bi", "O", "O", "O", "O", "O", "O", "O", "O", "O", "O", "O", "O", "O", "O", "O", "O", "O", "O", "O", "O", "O", "O", "O", "O", "O", "O", "O", "O", "O", "O", "O", "O", "O", "O", "O", "O", "O", "O", "O", "Zr", "Zr", "Zr", "Sn", "Sn", "Sn", "Sn", "Sn", "Sn", "Sn", "Sn", "Sn", "Sn", "Sr", "Sr", "Sr", "Sr", "Sr", "Sr", "Sr", "Sr", "Sr", "Sr", "Sr", "Sr", "Sr"], "cell": [[5.842, 0.0, 0.0], [0.0, 5.842, 0.0], [-0.009851, 0.064226, 47.971403]], "positions": [[1.147811, 1.836298, 47.483653], [1.157662, 1.772072, 7.46725], [1.157662, 1.772072, 15.42225], [4.036855, 1.130941, 8.304092], [4.036855, 1.130941, 16.259092], [1.795294, 4.775286, 47.622311], [1.805145, 4.711059, 7.605908], [1.805145, 4.711059, 15.560908], [4.684338, 4.069928, 8.442751], [4.684338, 4.069928, 16.397751], [0.576789, 0.204099, 1.98875], [0.576789, 0.204099, 9.94375], [0.576789, 0.204099, 17.89875], [2.251685, 3.100073, 1.98875], [2.251685, 3.100073, 9.94375], [2.251685, 3.100073, 17.89875], [1.157662, 1.772072, 4.465251], [1.157662, 1.772072, 12.420251], [1.157662, 1.772072, 20.375251], [4.036855, 1.130941, 3.628408], [4.036855, 1.130941, 11.583408], [4.036855, 1.130941, 19.538408], [1.805145, 4.711059, 4.326592], [1.805145, 4.711059, 12.281592], [1.805145, 4.711059, 20.236592], [4.684338, 4.069928, 3.48975], [4.684338, 4.069928, 11.44475], [4.684338, 4.069928, 19.39975], [5.265211, 5.637901, 5.96625], [5.265211, 5.637901, 13.92125], [3.590315, 2.741927, 5.96625], [3.590315, 2.741927, 13.92125], [3.590315, 2.741927, 21.87625], [-0.0, -0.0, -0.0], [-0.0, 5.842, 7.955], [-0.0, 5.842, 15.91], [2.921, 2.921, 7.955], [2.921, 2.921, 15.91], [-0.0, 5.842, 3.9775], [-0.0, 5.842, 11.9325], [-0.0, 5.842, 19.8875], [2.921, 2.921, 3.9775], [2.921, 2.921, 11.9325], [2.921, 2.921, 19.8875], [2.927516, 5.596925, 1.98875], [2.927516, 5.596925, 9.94375], [2.927516, 5.596925, 17.89875], [5.776605, 2.747959, 1.98875], [5.776605, 2.747959, 9.94375], [5.776605, 2.747959, 17.89875], [2.914484, 0.245075, 5.96625], [2.914484, 0.245075, 13.92125], [0.065395, 3.094041, 5.96625], [0.065395, 3.094041, 13.92125], [0.065395, 3.094041, 21.87625], [1.323769, 1.62176, 23.604196], [1.320738, 1.641522, 31.633474], [1.317707, 1.661284, 39.662752], [4.221026, 1.326553, 24.168135], [4.217995, 1.346315, 32.197413], [4.214964, 1.366077, 40.226691], [4.221784, 1.321613, 0.284565], [1.619458, 4.525327, 23.599004], [1.616427, 4.545089, 31.628282], [1.613396, 4.564851, 39.65756], [4.516715, 4.23012, 24.162944], [4.513684, 4.249882, 32.192222], [4.510653, 4.269644, 40.2215], [4.517473, 4.22518, 0.279374], [0.395711, 0.081901, 25.915216], [0.39268, 0.101663, 33.944494], [0.389649, 0.121425, 41.973772], [2.48594, 3.028979, 25.899371], [2.482909, 3.048741, 33.928649], [2.479878, 3.068503, 41.957927], [1.309844, 1.62656, 28.200383], [1.306813, 1.646322, 36.229661], [1.303782, 1.666084, 44.258939], [4.225455, 1.327099, 27.58727], [4.222424, 1.346861, 35.616548], [4.219393, 1.366623, 43.645826], [1.611999, 4.544543, 28.209148], [1.608968, 4.564305, 36.238426], [1.605937, 4.584067, 44.267704], [4.52761, 4.245082, 27.596034], [4.524579, 4.264844, 35.625312], [4.521548, 4.284606, 43.65459], [5.444773, 5.769979, 21.851924], [5.441742, 5.789741, 29.881202], [5.438711, 5.809503, 37.91048], [5.43568, 5.829265, 45.939758], [3.351513, 2.842663, 29.897047], [3.348482, 2.862425, 37.926325], [3.345451, 2.882187, 45.955603], [-0.000758, 5.84694, 23.88357], [-0.003789, 5.866702, 31.912848], [-0.00682, 5.886464, 39.942126], [2.920242, 2.92594, 23.88357], [2.917211, 2.945702, 31.912848], [2.91418, 2.965464, 39.942126], [2.921, 2.921, 0.0], [-0.002273, 5.856821, 27.898209], [-0.005304, 5.876583, 35.927487], [-0.008335, 5.896345, 43.956765], [2.918727, 2.935821, 27.898209], [2.915696, 2.955583, 35.927487], [2.912665, 2.975345, 43.956765], [2.94406, 5.702896, 25.90629], [2.941029, 5.722658, 33.935568], [2.937998, 5.74242, 41.964846], [5.801071, 2.794367, 25.909092], [5.79804, 2.814129, 33.93837], [5.795009, 2.833891, 41.967648], [2.896424, 0.148984, 21.86085], [2.893393, 0.168746, 29.890128], [2.890362, 0.188508, 37.919406], [2.887331, 0.20827, 45.948684], [0.036382, 3.077276, 29.887326], [0.033351, 3.097038, 37.916604], [0.03032, 3.1168, 45.945882]]}, "structure_after_relaxing_A": {"symbols": ["O", "O", "O", "O", "O", "O", "O", "O", "O", "O", "O", "O", "O", "O", "O", "O", "O", "O", "O", "O", "O", "O", "O", "O", "O", "O", "O", "O", "O", "O", "O", "O", "O", "Sc", "Sc", "Sc", "Sc", "Sc", "Sc", "Sc", "Sc", "Sc", "Sc", "Sc", "La", "La", "La", "Bi", "Bi", "Bi", "La", "La", "Bi", "Bi", "Bi", "O", "O", "O", "O", "O", "O", "O", "O", "O", "O", "O", "O", "O", "O", "O", "O", "O", "O", "O", "O", "O", "O", "O", "O", "O", "O", "O", "O", "O", "O", "O", "O", "O", "O", "O", "O", "O", "O", "O", "Zr", "Zr", "Zr", "Sn", "Sn", "Sn", "Sn", "Sn", "Sn", "Sn", "Sn", "Sn", "Sn", "Sr", "Sr", "Sr", "Sr", "Sr", "Sr", "Sr", "Sr", "Sr", "Sr", "Sr", "Sr", "Sr"], "cell": [[5.842, 0.0, 0.0], [0.0, 5.842, 0.0], [-0.009851, 0.064226, 47.971403]], "positions": [[1.12367, 1.897625, 47.774017], [1.157662, 1.772072, 7.46725], [1.106108, 1.813002, 15.466037], [4.036855, 1.130941, 8.304092], [3.992672, 1.119414, 16.231705], [1.737106, 4.731859, 47.708604], [1.805145, 4.711059, 7.605908], [1.770267, 4.720994, 15.571212], [4.684338, 4.069928, 8.442751], [4.602935, 4.14627, 16.421958], [0.522821, 0.307971, 1.99302], [0.576789, 0.204099, 9.94375], [0.549249, 0.31042, 17.873215], [2.318241, 3.042777, 1.971076], [2.251685, 3.100073, 9.94375], [2.30118, 3.079082, 17.893176], [1.14558, 1.779309, 4.441263], [1.157662, 1.772072, 12.420251], [1.037812, 1.853257, 20.142101], [4.026618, 1.156022, 3.627623], [4.036855, 1.130941, 11.583408], [4.001702, 1.101704, 19.539192], [1.758572, 4.712603, 4.291337], [1.805145, 4.711059, 12.281592], [1.678131, 4.647266, 20.194044], [4.539614, 4.206701, 3.506821], [4.684338, 4.069928, 11.44475], [4.739244, 4.000241, 19.629458], [5.261027, 5.71062, 5.981834], [5.265211, 5.637901, 13.92125], [3.579707, 2.731125, 5.969131], [3.590315, 2.741927, 13.92125], [3.470482, 2.847674, 21.891716], [0.024853, -0.054591, -0.043508], [-0.0, 5.842, 7.955], [-0.042986, 5.812695, 15.886247], [2.921, 2.921, 7.955], [2.969786, 2.942818, 15.905061], [-0.045694, 5.791717, 4.007338], [0.0, 5.842, 11.9325], [-0.008723, 5.8981, 19.869421], [2.98426, 2.952387, 3.985452], [2.921, 2.921, 11.9325], [2.880732, 2.880688, 19.908322], [2.975509, 5.609972, 2.030664], [2.927516, 5.596925, 9.94375], [2.934659, 5.594715, 17.878567], [5.927382, 2.507797, 1.835821], [5.776605, 2.747959, 9.94375], [5.951443, 2.616732, 17.928371], [2.908928, 0.236508, 5.948248], [2.914484, 0.245075, 13.92125], [0.093834, 3.032587, 5.944761], [0.065395, 3.094041, 13.92125], [-0.07362, 3.336594, 21.60711], [1.407996, 1.557928, 23.58431], [1.320738, 1.641522, 31.633474], [1.315643, 1.661286, 39.667378], [4.266899, 1.343094, 24.205778], [4.217995, 1.346315, 32.197413], [4.213975, 1.368641, 40.227957], [4.119785, 1.282717, 0.372794], [1.619624, 4.500382, 23.594906], [1.616427, 4.545089, 31.628282], [1.610794, 4.566495, 39.659975], [4.489162, 4.277959, 24.240415], [4.513684, 4.249882, 32.192222], [4.506403, 4.272593, 40.222845], [4.553764, 4.175731, 0.337953], [0.424111, 0.073554, 25.928248], [0.39268, 0.101663, 33.944494], [0.380383, 0.118974, 41.97993], [2.481444, 3.010081, 25.909312], [2.482909, 3.048741, 33.928649], [2.475463, 3.070847, 41.951156], [1.328344, 1.616352, 28.219464], [1.306813, 1.646322, 36.229661], [1.296829, 1.67898, 44.25368], [4.246735, 1.337348, 27.59447], [4.222424, 1.346861, 35.616548], [4.212039, 1.371652, 43.645695], [1.612556, 4.53597, 28.221048], [1.608968, 4.564305, 36.238426], [1.614974, 4.589922, 44.260116], [4.529816, 4.253046, 27.605909], [4.524579, 4.264844, 35.625312], [4.515812, 4.282543, 43.668974], [5.394237, 5.605992, 21.871024], [5.444127, 5.790906, 29.886834], [5.438711, 5.809503, 37.91048], [5.441149, 5.822895, 45.94156], [3.35864, 2.843765, 29.902169], [3.348482, 2.862425, 37.926325], [3.323166, 2.847184, 45.96092], [0.016638, 5.870676, 23.909836], [-0.003789, 5.866702, 31.912848], [-0.009298, 5.887565, 39.941255], [2.943909, 2.928034, 23.898519], [2.917211, 2.945702, 31.912848], [2.912469, 2.966611, 39.93758], [2.904305, 2.943953, -0.017597], [0.009165, 5.86033, 27.906164], [-0.005304, 5.876583, 35.927487], [-0.00798, 5.904611, 43.966658], [2.925583, 2.93537, 27.903545], [2.915696, 2.955583, 35.927487], [2.903431, 2.976517, 43.945669], [2.96447, 5.713365, 25.918052], [2.941029, 5.722658, 33.935568], [2.933868, 5.743342, 41.957279], [5.807583, 2.823789, 25.90446], [5.79804, 2.814129, 33.93837], [5.790062, 2.836798, 41.961526], [2.903738, 0.152949, 21.920586], [2.898478, 0.165952, 29.891749], [2.890362, 0.188508, 37.919406], [2.921612, 0.211145, 45.914825], [0.039425, 3.075419, 29.884071], [0.033351, 3.097038, 37.916604], [0.002515, 3.149864, 45.910358]]}}, "run_times": ["r²SCAN relaxation of a strained layer in the DFT code, 4 runs (20 atoms): 60 to 92 s each on 16 vCPUs (AMD EPYC, Intel Xeon).", "r²SCAN bands and permittivity of a strained layer in the DFT code, 2 runs (20 atoms): 298 to 371 s each on 16 vCPUs (Intel Xeon).", "r²SCAN, HSE06, dielectric-dependent hybrid and spin–orbit levels of a strained layer in the DFT code, 2 runs (20 atoms): 192 to 278 s each on 16 vCPUs (AMD EPYC).", "r²SCAN relaxation of the superlattice (120 atoms): 420 s on 16 vCPUs (AMD EPYC)."]}